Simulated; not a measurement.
{"formula": "NiRu2IrAl4", "space_group": "R-3m", "property": "orbital make-up of the electronic states", "method": {"name": "r²SCAN, with Löwdin's projections of the states", "program": "our DFT code", "known_error": "In our tests on 61 crystals, our DFT code and VASP agreed within 0.05 eV on a centre and 1 point on a share nine times in ten, but another choice of orbitals often changes a share by 10 to 60% of itself, and typically moves a centre by 0.1 eV, or by 0.3 for an early metal's d and 0.7 for a metal's p."}, "notes": ["Our DFT code projects the states on free atoms' orbitals, made orthogonal by Löwdin's method, and our own script averages over energy, so counts and shares are approximate.", "A shell's centre is the mean energy of the middle 80% of its filled states, over all its element's atoms, and its marks are the means around their 10% and 90% points. Its count includes its share of the bonds, so a formally empty shell has one too.", "Energies are from the Fermi level, and states are counted down to −12 eV, or −17 for Al 3p. A shell may have gaps between its marks, so its centre is a mean and needn't be a level. Weight in a distant band can pull a mark far out, and the centre too.", "Densities of states are of both spins, and are converged to about 5%, except beside narrow peaks and in dips. Those at the Fermi level are averaged over about 0.1 eV, so beside a steep edge they take in its tail.", "The rest of the states lies in shells that aren't named, such as most elements' outer s, or in no orbital, as between the atoms. Most metals' empty p shells aren't projected on, so their neighbours' counts and shares take in part of that weight.", "These states are calculated without spin–orbit coupling, which would split Ir 5d."], "structure": {"cell": {"a": 4.179, "c": 20.446}, "sites": [["Ni", "3a", 0, 0, 0], ["Ru", "6c", 0, 0, 0.2523], ["Ir", "3b", 0, 0, 0.5], ["Al", "6c", 0, 0, 0.1241], ["Al", "6c", 0, 0, 0.3745]], "relaxed_in": "r²SCAN", "starting_structure": "a calculated one from the Alexandria database"}, "values": {"filled_shells": {"Ni 3d": {"electrons_per_atom": 8.9, "centre_eV": -2.34, "lower_mark_eV": -3.9, "upper_mark_eV": -1.3}, "Ru 4d": {"electrons_per_atom": 7.7, "centre_eV": -2.56, "lower_mark_eV": -5.5, "upper_mark_eV": -1.0}, "Ir 5d": {"electrons_per_atom": 8.2, "centre_eV": -3.47, "lower_mark_eV": -6.0, "upper_mark_eV": -1.3}, "Al 3p": {"electrons_per_atom": 2.1, "centre_eV": -4.44, "lower_mark_eV": -8.1, "upper_mark_eV": -1.4}}, "states_at_the_fermi_level_per_eV_per_atom": 0.17, "mean_states_per_eV_per_atom_in_ranges_from_the_fermi_level": {"−1.5 to 0 eV": 0.63, "−0.3 to 0 eV": 0.19, "0 to 0.3 eV": 0.15, "0 to 1.5 eV": 0.33}, "shares_at_the_fermi_level_percent": {"Ru 4d": 43, "Al 3p": 23, "Ni 3d": 12, "Ir 5d": 11, "the rest": 12}, "states_at_the_fermi_level_per_eV_per_atom_of_its_element": {"Ni 3d": 0.16, "Ru 4d": 0.29, "Ir 5d": 0.14, "Al 3p": 0.076}}, "ground_state": {"method": "r²SCAN", "program": "our DFT code", "energy_above_hull_meV_per_atom": 7, "magnetic_order": "none"}, "notes_on_the_results": {"notes": ["Within 1.5 eV of the Fermi level the density of states, per eV and atom and averaged over about 0.1 eV, is highest (1.63) at the lower end of that range. Within 1.5 eV of the Fermi level it is lowest (0.12) at +0.40 eV."]}, "run_times": {"this_property": ["Our DFT code, r²SCAN single point with density of states (8 atoms, 10×10×10 k-mesh, 18×18×18 k-mesh for the density of states): 29 s on 16 vCPUs (AMD EPYC)."]}}